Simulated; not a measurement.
{"material": "amorphous Zr₀.₈Hf₀.₂O₂ on Ga₂AsSb", "family": "amorphous insulators on silicon, germanium and other cubic channels", "design": {"channel": "Ga2AsSb", "host": "Zr", "guest": "Hf", "share": 0.2, "nitrogen": 0}, "what": "one cell of amorphous Zr₀.₈Hf₀.₂O₂", "formula": "Hf7Zr28O70", "method": "Quenched from the melt with the learned potential PET-MAD, which also gave the vibrations, and relaxed with its cell in r²SCAN (our DFT code). The gap with vibrations is from one snapshot, so its difference from the gap at rest is noisy. A gap is at Γ. It passes over one filled level for every 20 anions, and up to as many empty ones that are spread over fewer than ten atoms. The optical permittivity is from r²SCAN in VASP.", "check_against_measurements": {"summary": "This method failed its check, against internal photoemission from one group on 12 channels and photoemission from seven groups on silicon. Between channels, a change in the insulator's conduction edge over the channel's valence edge was 0.68 eV off (root mean square), where 0.5 was allowed and predicting no change gives 0.70. A change of insulator was 0.69 eV off for electrons, against 0.64, and 0.87 for holes, against 0.92. Without silica, both were about twice as far off as predicting no change. Against internal photoemission, the conduction edges of insulators other than silica lay 0.5 eV too low on silicon, on average, and 0.5 eV too high on germanium. Barriers for holes were 0.7 eV too high on average, and Al₂O₃'s and HfO₂'s on silicon 0.9 to 2.3 eV too high. Nine of the alloy channels weren't compared, SiGe among them. The channel's gap, which the barrier for electrons subtracts, is unchecked, as are the density, the permittivity and the bonds.", "properties": {}}, "caveats": ["By our own rule, a cell is partly crystallised if its cations' strongest Bragg peak is over half a perfect crystal's. Glassy ones have 0.15 to 0.4 of it, and some lie between.", "The hybrid's gaps of these glasses can miss those of real films by about 2 eV either way. Silica's is 9.9 eV against a measured 8.9 (Afanas'ev and Stesmans, 2000)."], "quench_ps": 14.1, "partly_crystallised": false, "density_g_cm3": 6.132, "optical_permittivity_zz": 4.495, "gap_ev": {"r2scan": 4.113, "hse06": 5.192, "dielectric_dependent_pbe0": 5.697, "dielectric_dependent_pbe0_with_vibrations": 5.321}, "cations": {"Hf": {"anions_around": 6.429, "median_bond_angstrom": 2.117}, "Zr": {"anions_around": 6.786, "median_bond_angstrom": 2.146}}, "largest_force_left_ev_angstrom": 0.096, "structure_from_learned_potential": {"lattice_angstrom": [[11.088, 0.0, 0.0], [0.0, 11.088, 0.0], [0.0, 0.0, 11.088]], "sites_fractional": [["O", 0.2147, 0.7391, 0.1677], ["O", 0.6947, 0.5481, 0.0502], ["O", 0.7958, 0.3985, 0.2431], ["O", 0.7025, 0.2014, 0.2774], ["O", 0.3037, 0.2664, 0.0997], ["O", 0.57, 0.9006, 0.4607], ["O", 0.4911, 0.4741, 0.9319], ["Zr", 0.6291, 0.9812, 0.6278], ["Zr", 0.9695, 0.4672, 0.2034], ["O", 0.0557, 0.6937, 0.435], ["Zr", 0.7186, 0.7935, 0.4014], ["O", 0.9438, 0.2035, 0.4337], ["O", 0.7241, 0.1163, 0.4898], ["Zr", 0.1105, 0.3208, 0.4088], ["Zr", 0.3002, 0.5761, 0.2603], ["O", 0.6391, 0.1372, 0.7421], ["Zr", 0.6688, 0.423, 0.9093], ["O", 0.428, 0.7999, 0.1145], ["O", 0.8946, 0.0721, 0.2349], ["O", 0.952, 0.4411, 0.4009], ["Zr", 0.8149, 0.2192, 0.1275], ["Zr", 0.327, 0.8839, 0.237], ["Zr", 0.7983, 0.2197, 0.7043], ["O", 0.7471, 0.0679, 0.0463], ["O", 0.9206, 0.3625, 0.0556], ["O", 0.4714, 0.0892, 0.6008], ["Zr", 0.1909, 0.3475, 0.6985], ["O", 0.4611, 0.5418, 0.5828], ["O", 0.1847, 0.799, 0.9279], ["O", 0.8097, 0.291, 0.8645], ["Hf", 0.3212, 0.1258, 0.4902], ["O", 0.5274, 0.8404, 0.6836], ["O", 0.6252, 0.605, 0.7654], ["O", 0.3654, 0.2989, 0.5739], ["Zr", 0.8877, 0.028, 0.4267], ["O", 0.0171, 0.9588, 0.5474], ["Hf", 0.4659, 0.231, 0.7262], ["O", 0.9299, 0.7587, 0.8535], ["O", 0.6852, 0.933, 0.2754], ["Hf", 0.4474, 0.3972, 0.4381], ["O", 0.0438, 0.1195, 0.0357], ["O", 0.21, 0.1674, 0.3404], ["O", 0.0168, 0.2654, 0.7393], ["Zr", 0.9997, 0.5672, 0.5531], ["Zr", 0.8141, 0.9254, 0.1475], ["Zr", 0.0485, 0.7466, 0.2555], ["Hf", 0.0986, 0.0924, 0.6826], ["O", 0.2941, 0.741, 0.6021], ["O", 0.2513, 0.1735, 0.7505], ["O", 0.657, 0.2895, 0.046], ["Zr", 0.1603, 0.8327, 0.5215], ["O", 0.3563, 0.3904, 0.7725], ["Zr", 0.6748, 0.5238, 0.6058], ["Zr", 0.1736, 0.1706, 0.1606], ["O", 0.9844, 0.8589, 0.0967], ["O", 0.0558, 0.9661, 0.8093], ["O", 0.2346, 0.9934, 0.583], ["O", 0.9101, 0.6395, 0.1668], ["O", 0.2292, 0.9916, 0.1131], ["O", 0.8302, 0.6107, 0.574], ["O", 0.6944, 0.6681, 0.2745], ["O", 0.3882, 0.9993, 0.3685], ["Zr", 0.5616, 0.1185, 0.0124], ["Hf", 0.0946, 0.9524, 0.9907], ["O", 0.8247, 0.5163, 0.8647], ["O", 0.3677, 0.7267, 0.3598], ["O", 0.6219, 0.6745, 0.503], ["O", 0.7989, 0.3636, 0.5911], ["O", 0.6369, 0.4268, 0.4324], ["O", 0.5963, 0.3727, 0.7275], ["Hf", 0.0967, 0.6654, 0.8248], ["Zr", 0.9747, 0.3959, 0.8798], ["O", 0.7938, 0.8942, 0.5427], ["O", 0.1144, 0.5618, 0.2573], ["O", 0.4532, 0.2252, 0.909], ["O", 0.3123, 0.5351, 0.0822], ["O", 0.2689, 0.5945, 0.8418], ["O", 0.1594, 0.879, 0.3408], ["Zr", 0.5668, 0.0741, 0.3371], ["O", 0.8913, 0.8503, 0.3227], ["O", 0.5002, 0.0692, 0.1685], ["Zr", 0.7891, 0.3084, 0.4128], ["O", 0.0476, 0.7429, 0.6571], ["Zr", 0.8517, 0.6533, 0.9884], ["O", 0.0442, 0.5105, 0.7346], ["O", 0.16, 0.3663, 0.8981], ["O", 0.0265, 0.5715, 0.9673], ["O", 0.4716, 0.2256, 0.387], ["O", 0.0661, 0.3105, 0.2265], ["Zr", 0.6476, 0.5137, 0.2229], ["Zr", 0.9097, 0.8799, 0.7065], ["Zr", 0.6055, 0.8184, 0.8702], ["Zr", 0.3221, 0.7049, 0.0024], ["O", 0.5364, 0.9694, 0.9177], ["Hf", 0.4424, 0.5588, 0.773], ["O", 0.4747, 0.4985, 0.2733], ["O", 0.4572, 0.7145, 0.8805], ["O", 0.1403, 0.4436, 0.5459], ["O", 0.7382, 0.8977, 0.7666], ["O", 0.8945, 0.0717, 0.6836], ["Zr", 0.3283, 0.3804, 0.9663], ["O", 0.1538, 0.2145, 0.5514], ["Zr", 0.4572, 0.7515, 0.5293], ["O", 0.7378, 0.8027, 0.0118], ["O", 0.2802, 0.4232, 0.3639]]}, "structure_after_r2scan": {"lattice_angstrom": [[10.922, 0.269, -0.07], [0.269, 10.874, -0.449], [-0.07, -0.449, 11.251]], "sites_fractional": [["O", 0.1905, 0.7452, 0.1818], ["O", 0.6921, 0.5586, 0.0608], ["O", 0.7993, 0.3581, 0.2414], ["O", 0.7399, 0.1294, 0.2349], ["O", 0.3531, 0.2821, 0.0771], ["O", 0.5749, 0.8921, 0.4562], ["O", 0.4866, 0.5192, 0.9167], ["Zr", 0.6551, 0.9924, 0.6145], ["Zr", 0.9744, 0.4524, 0.2208], ["O", 0.0428, 0.694, 0.4423], ["Zr", 0.7216, 0.7898, 0.3863], ["O", 0.9425, 0.1734, 0.4054], ["O", 0.7262, 0.075, 0.4538], ["Zr", 0.0968, 0.2852, 0.4116], ["Zr", 0.2987, 0.5823, 0.2683], ["O", 0.6459, 0.1508, 0.7309], ["Zr", 0.6509, 0.4301, 0.9194], ["O", 0.4079, 0.7918, 0.1655], ["O", 0.9229, 0.0736, 0.0784], ["O", 0.9613, 0.4366, 0.4012], ["Zr", 0.8041, 0.2265, 0.0859], ["Zr", 0.2862, 0.8899, 0.2727], ["Zr", 0.806, 0.2314, 0.7138], ["O", 0.6943, 0.0808, 0.0198], ["O", 0.9428, 0.3558, 0.0594], ["O", 0.4922, 0.1012, 0.5808], ["Zr", 0.1862, 0.347, 0.696], ["O", 0.4694, 0.5303, 0.5665], ["O", 0.1668, 0.8097, 0.9488], ["O", 0.8027, 0.2825, 0.8938], ["Hf", 0.3194, 0.1104, 0.5138], ["O", 0.5228, 0.8818, 0.6784], ["O", 0.587, 0.6543, 0.7295], ["O", 0.3713, 0.2941, 0.5514], ["Zr", 0.922, 0.0007, 0.4595], ["O", 0.0385, 0.9447, 0.5948], ["Hf", 0.4795, 0.2505, 0.7096], ["O", 0.9193, 0.7561, 0.8531], ["O", 0.6586, 0.8982, 0.2428], ["Hf", 0.454, 0.3967, 0.4294], ["O", 0.1596, 0.1282, 0.9977], ["O", 0.2406, 0.1706, 0.3536], ["O", 0.0133, 0.2464, 0.7543], ["Zr", 0.0024, 0.5593, 0.5527], ["Zr", 0.7856, 0.9497, 0.125], ["Zr", 0.0257, 0.7443, 0.2546], ["Hf", 0.1286, 0.0779, 0.713], ["O", 0.3189, 0.7136, 0.6453], ["O", 0.2872, 0.1763, 0.733], ["O", 0.631, 0.3271, 0.0727], ["Zr", 0.1749, 0.8033, 0.5375], ["O", 0.3542, 0.4119, 0.7509], ["Zr", 0.6759, 0.519, 0.598], ["Zr", 0.2367, 0.1793, 0.1578], ["O", 0.9477, 0.8374, 0.0953], ["O", 0.0307, 0.9814, 0.8258], ["O", 0.259, 0.966, 0.6022], ["O", 0.9097, 0.6224, 0.1663], ["O", 0.1906, 0.9914, 0.1597], ["O", 0.8376, 0.5925, 0.6085], ["O", 0.7313, 0.6299, 0.2966], ["O", 0.3928, 0.9955, 0.3812], ["Zr", 0.5162, 0.151, 0.0238], ["Hf", 0.0727, 0.9745, 0.0108], ["O", 0.8112, 0.5146, 0.8698], ["O", 0.3231, 0.7404, 0.4074], ["O", 0.6345, 0.6756, 0.5005], ["O", 0.7941, 0.329, 0.572], ["O", 0.6525, 0.4318, 0.4237], ["O", 0.6165, 0.3893, 0.7253], ["Hf", 0.0901, 0.665, 0.8379], ["Zr", 0.9769, 0.3987, 0.8932], ["O", 0.8136, 0.8607, 0.541], ["O", 0.1137, 0.5598, 0.2573], ["O", 0.4845, 0.2751, 0.8904], ["O", 0.3176, 0.5473, 0.0897], ["O", 0.2624, 0.5952, 0.8709], ["O", 0.122, 0.8972, 0.3774], ["Zr", 0.5619, 0.046, 0.3253], ["O", 0.88, 0.877, 0.3189], ["O", 0.451, 0.089, 0.1769], ["Zr", 0.753, 0.2593, 0.3946], ["O", 0.0642, 0.7267, 0.6672], ["Zr", 0.8409, 0.6652, 0.999], ["O", 0.0502, 0.4986, 0.736], ["O", 0.1683, 0.3674, 0.8904], ["O", 0.0186, 0.5741, 0.9661], ["O", 0.556, 0.2345, 0.3746], ["O", 0.0966, 0.2978, 0.2268], ["Zr", 0.6514, 0.4913, 0.221], ["Zr", 0.9079, 0.8709, 0.7174], ["Zr", 0.5801, 0.8525, 0.8551], ["Zr", 0.3191, 0.7214, 0.0202], ["O", 0.4881, 0.004, 0.916], ["Hf", 0.4174, 0.5946, 0.7562], ["O", 0.4817, 0.5152, 0.2835], ["O", 0.4328, 0.754, 0.8874], ["O", 0.1419, 0.4215, 0.5417], ["O", 0.7349, 0.91, 0.7664], ["O", 0.8559, 0.0643, 0.6461], ["Zr", 0.3363, 0.4102, 0.9504], ["O", 0.1375, 0.185, 0.5647], ["Zr", 0.4758, 0.7536, 0.5487], ["O", 0.7133, 0.8168, 0.9966], ["O", 0.2908, 0.4295, 0.3557]]}, "run_times": ["r²SCAN and HSE06 on the channel's crystal in our DFT code (8 atoms): 91 s on 16 vCPUs (AMD EPYC).", "melt, quench and vibrations of the glass with PET-MAD, 6 runs (105 atoms): 776 to 2,480 s each on 4 vCPUs (AMD EPYC, Intel Xeon).", "r²SCAN relaxation of the glass in our DFT code, 6 runs (105 atoms): 126 to 591 s each on 16 vCPUs (AMD EPYC, Intel Xeon).", "levels of the glass in our DFT code, once with HSE06 and twice with dielectric-dependent PBE0, 6 runs (105 atoms): 230 to 538 s each on 16 vCPUs (AMD EPYC, Intel Xeon).", "melt and quench of the insulator on the channel with PET-MAD, 10 runs (235 atoms): 645 to 1,316 s each on 16 vCPUs (AMD EPYC, Intel Xeon).", "r²SCAN relaxation of the stack in our DFT code, 10 runs (235 atoms): 306 to 740 s each on 16 vCPUs (AMD EPYC, Intel Xeon)."]}